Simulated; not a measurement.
{"formula": "MnPt3", "space_group": "P6_3/mmc", "property": "plasma frequency and Fermi velocity", "method": {"name": "r²SCAN", "program": "The DFT code and BoltzTraP2 26.3.1", "known_error": "In our tests on 28 metals, its plasma frequencies missed the measured ones by 13% in the median and were mostly too high, most of all in the magnets Fe and FeSn, at 1.7 and 2.6 times the measured."}, "notes": ["BoltzTraP2 interpolated the bands from 16728 irreducible k-points. The sums over the Fermi surface are at 300 K, without spin–orbit coupling. The plasma frequency is Drude's, unscreened. All electrons are taken to have one mean free path λ, which isn't calculated. Correlations that make electrons heavier are left out.", "These are the figures of the magnetic order that is given, and can change much with that order.", "The remaining notes are on the crystal's structure and ground state.", "r²SCAN can give a metal moments that are too large, or that the real one lacks, and can choose the wrong order."], "structure": {"cell": {"a": 5.529, "c": 4.552}, "sites": [["Mn", "2c", "1/3", "2/3", 0.25], ["Pt", "6h", 0.8336, 0.6672, 0.25]], "relaxed_in": "r²SCAN", "starting_structure": "a calculated one from the Alexandria database"}, "values": {"plasma_frequency_eV": 5.58, "rms_fermi_velocity_1e5_m_per_s": 4.72, "resistivity_times_mean_free_path_1e-16_ohm_m2": 8.32, "lowest_plasma_frequency_eV": 5.32, "highest_plasma_frequency_eV": 6.07, "resistivity_times_mean_free_path_along_best_axis_1e-16_ohm_m2": 6.84, "resistivity_times_mean_free_path_along_worst_axis_1e-16_ohm_m2": 9.32, "spin_polarisation_of_current_percent": 23}, "ground_state": {"method": "r²SCAN", "program": "dft", "energy_above_hull_meV_per_atom": 72, "magnetic_order": "ferromagnetic"}, "notes_on_the_results": {"notes": ["The plasma frequency is 5.32 eV in the ab plane and 6.07 along c, with a root mean square of 5.58.", "The resistivity times λ is 9.32 × 10⁻¹⁶ Ω m² in the ab plane and 6.84 along c, with a harmonic mean of 8.32.", "The mean plasma frequency is 4.39 eV for the majority spin and 3.45 eV for the minority spin, which add in squares. In these sums the two spins have 0.46 and 0.35 states per eV and atom, with root-mean-square velocities of 4.92 and 4.45 × 10⁵ m/s. With one relaxation time, the current's spin polarisation is 23%, in favour of the majority spin.", "The remaining notes are on the crystal's structure and ground state.", "The crystal lies 72 meV per atom above another structure of this formula, a measured one (COD 1523341) in space group Pm-3m."]}, "run_times": {"this_property": ["r²SCAN single point with band energies, 67 runs (8 atoms, 1,100 k-points, spin-polarised): from 12 s (bands at 152 k-points) to 33 s (bands at 320 k-points) on 16 vCPUs (AMD EPYC), summing to 23 min.", "BoltzTraP2, band interpolation and Boltzmann transport, 5 runs (8 atoms): from 13 s (17 bands, 72 irreducible k-points) to 61 s (18 bands, 2,268 irreducible k-points) on 4 vCPUs (AMD EPYC), summing to 2.4 min.", "BoltzTraP2, band interpolation and Boltzmann transport, 2 runs (8 atoms, 18 bands): 4.3 min (6,032 irreducible k-points) and 40 min (16,728 irreducible k-points) on 32 vCPUs (AMD EPYC).", "Together these used 30 vCPU-hours."]}}